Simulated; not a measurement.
{"formula": "Ag5MgSbO6", "space_group": "P-31c", "property": "electric field gradients and quadrupole couplings", "method": {"name": "r²SCAN", "program": "dft", "known_error": "In our tests on 74 crystals, 83 quadrupole couplings of various elements lay typically 10% from the measured ones, and within 25% four times in five, though small ones can be far off."}, "notes": ["The gradients are for atoms at rest. Vzz is the tensor's principal value of largest size. A coupling is the size of eQVzz/h, for the isotope's tabulated quadrupole moment Q (Stone, IAEA, INDC(NDS)-0833, 2021). A site's number counts its element's sites in the structure's order.", "Spin–orbit coupling is left out, which can move the gradients at and beside Sb. In our tests it moved some heavy elements' by next to nothing, and Bi's in Bi₂Se₃ by over half.", "The remaining notes are on the crystal's structure and ground state.", "r²SCAN puts Cu's and Ag's filled d levels too high, so such a compound's gap is typically 0.8 to 1.5 eV too narrow, and can close."], "caution": "The crystal's structure or ground state is in some doubt; see the notes after the results.", "values": {"sites": {"Ag1": {"Vzz_1e21_V_per_m2": 14.1, "asymmetry": 0.0}, "Ag2": {"Vzz_1e21_V_per_m2": -15.8, "asymmetry": 0.06}, "Mg": {"Vzz_1e21_V_per_m2": 0.65, "asymmetry": 0.0, "isotope": "25Mg", "quadrupole_coupling_size_MHz": 3.13, "highest_NQR_line_MHz": 0.939}, "Sb": {"Vzz_1e21_V_per_m2": 0.45, "asymmetry": 0.0, "Vzz_axis": "along c", "isotope": "121Sb", "quadrupole_coupling_size_MHz": 5.92, "highest_NQR_line_MHz": 1.78}, "O": {"Vzz_1e21_V_per_m2": 7.66, "asymmetry": 0.45, "isotope": "17O", "quadrupole_coupling_size_MHz": 4.74, "highest_NQR_line_MHz": 1.37}}}, "structure": {"cell": {"a": 5.649, "c": 12.541}, "sites": [["Ag", "4e", 0, 0, 0.1146], ["Ag", "6g", 0.5, 0, 0], ["Mg", "2c", "1/3", "2/3", 0.25], ["Sb", "2d", "2/3", "1/3", 0.25], ["O", "12i", 0.0147, 0.3981, 0.6615]], "relaxed_in": "r²SCAN", "starting_structure": "a guess, made by putting other elements into another crystal's structure, and relaxing or resizing it with learned potentials"}, "ground_state": {"method": "r²SCAN", "program": "dft", "energy_above_hull_meV_per_atom": 0, "magnetic_order": "none"}, "notes_on_the_results": {"notes": ["By Löwdin's projections, Sb's p orbital along the axis of Vzz holds 0.60 electrons, and the two across it 0.60 each on average. These counts move charge from anions to cations, so they compare only between sites with like neighbours, and to about 0.03 electron. In our tests an imbalance of under 0.2 electron followed the gradient poorly.", "The remaining notes are on the crystal's structure and ground state.", "The ground state's band edges weren't searched for again with spin–orbit coupling, so its gap with that may be too wide."]}, "run_times": {"this_property": ["r²SCAN single point with electric field gradients (26 atoms, 147 k-points): 10 s on 16 vCPUs (AMD EPYC).", "r²SCAN single point (26 atoms, 147 k-points): 11 s on 16 vCPUs (AMD EPYC).", "Together these used 5.6 vCPU-minutes."]}}